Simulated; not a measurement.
{"formula": "InGaSnF6", "space_group": "P3m1", "property": "Seebeck coefficient against doping and temperature", "of": {"carriers": "electrons"}, "method": {"name": "Boltzmann equation at a constant relaxation time, on r²SCAN's bands with spin–orbit coupling and without rVV10", "program": "The DFT code and BoltzTraP2 26.3.1", "known_error": "In our only tests with gaps over 1 eV in r²SCAN, on three oxides and TiCoSb, whose gaps reach 2.2 eV, it fell short of all 14 measured coefficients, typically by a third."}, "notes": ["BoltzTraP2 interpolated the bands from 268 k-points that symmetry leaves distinct, and misses further points near the edges by about 1 meV.", "Each mass is that of one parabolic band with as many electrons and the same conductivity or Seebeck coefficient.", "The values without an axis are for grains of all orientations side by side.", "While one sign of carrier conducts, the coefficient depends on how the relaxation time changes with energy, and not on its length. The second set of values has scattering in proportion to the density of states, which in doped crystals missed measurements by more, nearly always falling short, and sometimes had the wrong sign.", "Doping only moves the Fermi level in the static crystal's bands, which is crude at 10²¹ per cm³. Phonon drag and polarons are left out, and whether the crystal can be so doped or so heated isn't calculated.", "The remaining notes are on the crystal's structure and ground state.", "The gap of a halide in r²SCAN+rVV10 is typically 25 to 35% too narrow, by our tests."], "values": {"net_doping_per_cm3": [1e+18, 1e+19, 1e+20, 1e+21], "seebeck_coefficient_microvolt_per_K": {"300 K": [-455, -262, -110, -43], "600 K": [-572, -376, -199, -86], "900 K": [-649, -452, -264, -121]}, "seebeck_coefficient_with_scattering_by_density_of_states_microvolt_per_K": {"300 K": [-394, -204, -51, 8], "600 K": [-487, -291, -113, -11], "900 K": [-550, -352, -165, -34]}, "seebeck_coefficient_by_axis_microvolt_per_K": {"a": {"300 K": [-454, -262, -110, -45], "600 K": [-572, -376, -200, -90], "900 K": [-652, -455, -268, -127]}, "c": {"300 K": [-455, -262, -111, -38], "600 K": [-571, -375, -197, -72], "900 K": [-641, -443, -255, -101]}}, "conductivity_over_relaxation_time_1e18_per_ohm_m_s": {"300 K": [0.038, 0.38, 3.6, 27], "600 K": [0.035, 0.35, 3.4, 26], "900 K": [0.031, 0.31, 3.0, 24]}, "conductivity_over_relaxation_time_by_axis_1e18_per_ohm_m_s": {"a": {"300 K": [0.042, 0.41, 3.9, 30], "600 K": [0.038, 0.38, 3.6, 28], "900 K": [0.034, 0.34, 3.3, 27]}, "c": {"300 K": [0.032, 0.32, 3.0, 23], "600 K": [0.03, 0.29, 2.8, 21], "900 K": [0.026, 0.26, 2.5, 18]}}, "fermi_level_above_the_conduction_band_bottom_eV": {"300 K": [-0.07, 0.0, 0.1, 0.31], "600 K": [-0.2, -0.08, 0.06, 0.29], "900 K": [-0.37, -0.19, 0.0, 0.27]}, "conductivity_mass_in_electron_masses": {"300 K": [0.73, 0.74, 0.78, 1.0], "600 K": [0.8, 0.8, 0.84, 1.1], "900 K": [0.9, 0.91, 0.94, 1.2]}, "seebeck_mass_in_electron_masses": {"300 K": [0.74, 0.75, 0.88, 1.4], "600 K": [0.92, 0.93, 1.0, 1.5], "900 K": [1.1, 1.1, 1.2, 1.5]}, "highest_power_factor_over_relaxation_time_1e10_W_per_m_K2_s": {"300 K": 5.2, "600 K": 19, "900 K": 35}, "doping_at_that_power_factor_per_cm3": {"300 K": 3e+20, "600 K": 1e+21, "900 K": 1e+21}, "seebeck_coefficient_at_that_power_factor_microvolt_per_K": {"300 K": -70, "600 K": -86, "900 K": -121}, "with_a_coefficient_of_at_least_100_microvolt_per_K": {"highest_power_factor_over_relaxation_time_1e10_W_per_m_K2_s": {"300 K": 4.6, "600 K": 19}, "doping_at_that_power_factor_per_cm3": {"300 K": 1e+20, "600 K": 7e+20}, "seebeck_coefficient_at_that_power_factor_microvolt_per_K": {"300 K": -101, "600 K": -100}}, "gap_of_these_bands_eV": 3.2}, "structure": {"cell": {"a": 5.692, "c": 4.987}, "sites": [["In", "1a", 0, 0, 0], ["Ga", "1b", "1/3", "2/3", 0.4426], ["Sn", "1c", "2/3", "1/3", 0.5212], ["F", "3d", 0.174, 0.826, 0.6454], ["F", "3d", 0.4981, 0.5019, 0.2327]], "relaxed_in": "r²SCAN+rVV10", "starting_structure": "a calculated one from the Alexandria database"}, "ground_state": {"method": "r²SCAN+rVV10", "program": "dft", "energy_above_hull_meV_per_atom": 80, "magnetic_order": "none"}, "notes_on_the_results": {"notes": ["The bands have a gap of 3.20 eV, against a gap of 3.28 eV without spin–orbit coupling.", "Within 0.3 eV of their bottom, the conduction bands have minima at K (2 valleys, in one spin–orbit branch) and at K (2 valleys, in one spin–orbit branch, 0.12 eV higher). Valleys with a barrier of under 15 meV between them count as one. Where the coupling parts the spins, a valley that is named for a point may lie beside it.", "The highest power factor is sought among the dopings of 10¹⁷ to 10²¹ per cm³ that give the coefficient the carriers' own sign, and leave the Fermi level within 0.5 eV of the gap. At 600 and 900 K it is still rising at one of those limits. At 300 and 600 K its coefficient is under 100 μV/K in size, so the carriers' own conduction of heat would leave a poor thermoelectric.", "The remaining notes are on the crystal's structure and ground state.", "The crystal's relaxation began in space group P3 with 9 atoms in the primitive cell, and ended within 0.03 Å of the higher symmetry of space group P3m1."]}, "run_times": {"this_property": ["r²SCAN single point, 2 runs (9 atoms): 9 s (80 k-points) and 18 s (324 k-points) on 4 vCPUs (AMD EPYC).", "r²SCAN single point with band energies, 2 runs (9 atoms, 80 k-points): 8 s (bands at 21 k-points) and 18 s (bands at 106 k-points) on 4 vCPUs (AMD EPYC).", "r²SCAN+SOC single point with band energies, 3 runs (9 atoms, 80 k-points): from 7 s (bands at 20 k-points) to 50 s (bands at 230 k-points) on 16 vCPUs (Intel Xeon), summing to 70 s.", "BoltzTraP2, band interpolation and Boltzmann transport (9 atoms, 8 bands, 268 irreducible k-points): 6 s on 4 vCPUs (Intel Xeon).", "BoltzTraP2, band interpolation and search for valleys (9 atoms, 8 bands, 268 irreducible k-points): 3 s on 4 vCPUs (Intel Xeon).", "Together these used 23 vCPU-minutes."]}}